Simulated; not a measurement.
{"material": "amorphous Ge₁₂Se₆₄Te₂₄", "family": "infrared chalcogenide glasses", "design": {"base": "Se", "second": "Ge", "second_percent": 12, "third": "Te", "third_percent": 24, "fourth": null, "fourth_percent": 0}, "nominal_atomic_percent": {"Ge": 12.0, "Se": 64.0, "Te": 24.0}, "method": "One cell of this glass, which learned potentials quenched from the melt and DFT then relaxed. One cell's values scatter about the glass's. The melts were cooled under a load, which was chosen to bring six trial glasses near their measured densities. So fast a quench leaves more disorder than a real glass has, and the composition may really crystallise or unmix. VASP then calculated the cells in r²SCAN+rVV10 at one k-point, without spin. A cell counts as relaxed if no force is over 0.15 eV/Å. A learned potential proposes how the ions follow a strain or a field, and directions in which it slides are pinned. That can leave one cell's modulus a fifth too high. The moduli are Voigt's averages, an upper bound. Neighbours are counted within 0.4 Å of the sum of their covalent radii but not across four-membered rings, and their means are over the atoms. The mean bond length averages each kind of bond's median. The formation energy is from the elements' crystals and molecules, whose runs had their own cutoff and k-meshes, with no correction. The electrons' responses are plain r²SCAN's. The spectrum is of independent electrons on a finer mesh, with the empty bands raised by HSE06's shift. Tauc's line is fitted where α is 100,000 to 400,000 per cm. The index is at 1550 nm, from that spectrum alone. The index leaves out the defects' absorption, below the Tauc gap or under 0.25 eV in r²SCAN. A nearly gapless cell's index can be a fifth from the others'.", "check_against_measurements": {"summary": "Against measurements on chalcogenide films and glasses, this method's mean error, and its root-mean-square error in a change, were: density 3% low and 4% (32 cases, and 1 with no value); Young's modulus 14% low and 20% (32 cases); index 7% high and 11% (18 cases); dielectric constant κ 4% high and 24% (8 cases, and 2 with no value); Tauc gap 22% low and 29% (27 cases). Over amorphous materials of all sorts, they were 1% high and 2% for 50 bond lengths, and 1% high and 13% for 53 coordination numbers. Between like materials the Tauc gap did no better than predicting no change. There were too few cases to judge dielectric constant κ. No formation energy or thermal conductivity was compared.", "properties": {"density": {"bar": "met", "least_change_taken_as_resolved": "10%"}, "Young's modulus": {"bar": "missed, with an error in a change of 20%, against a bar of 13% and 44% for predicting no change", "least_change_taken_as_resolved": "22%"}, "refractive index": {"bar": "missed, with an error in a change of 11%, against a bar of 3.5% and 22% for predicting no change", "least_change_taken_as_resolved": "13%"}, "mean bond length": {"bar": "missed, with an error in a change of 2.7% among films, against a bar of 2% and 22% for predicting no change", "least_change_taken_as_resolved": "4%"}, "mean coordination number": {"bar": "missed, with an error in a change of 13% (15% among films), against a bar of 10% and 69% for predicting no change", "least_change_taken_as_resolved": "17%"}}, "failed": {"Tauc gap, between like materials": "an error in a change of 29%, against a bar of 9% and 24% for predicting no change"}}, "atoms_in_the_cell": {"Ge": 12, "Se": 64, "Te": 24}, "density_g_per_cm3": 4.76, "youngs_modulus_gpa": 16.027, "mean_coordination": 2.34, "mean_bond_length_angstrom": 2.486, "formation_energy_ev_per_atom": 0.004, "bulk_modulus_gpa": 14.332, "shear_modulus_gpa": 6.1, "failures": [], "structure_from_the_learned_potential": {"cubic_cell_side_angstrom": 14.703, "positions_angstrom": {"Ge": [[12.287, 1.916, 1.737], [5.321, 13.393, 12.218], [9.009, 2.831, 2.656], [14.07, 0.304, 8.181], [0.976, 9.067, 0.781], [3.509, 11.012, 11.254], [11.547, 10.718, 3.796], [5.792, 13.782, 5.802], [12.161, 4.104, 11.925], [4.254, 1.727, 10.297], [6.545, 2.283, 7.477], [5.702, 1.96, 1.122]], "Se": [[6.548, 6.552, 0.288], [7.097, 2.844, 14.126], [1.732, 8.424, 6.483], [1.065, 7.059, 4.658], [8.127, 0.574, 7.984], [5.124, 12.192, 7.444], [10.446, 2.355, 4.537], [8.268, 10.166, 6.854], [2.528, 6.843, 9.919], [13.247, 4.053, 2.267], [0.783, 14.337, 9.986], [5.117, 13.189, 3.614], [9.107, 12.525, 13.256], [12.366, 4.941, 14.15], [13.538, 2.158, 11.525], [2.411, 5.139, 8.318], [8.604, 5.122, 2.983], [7.126, 1.384, 2.95], [12.232, 7.881, 10.457], [11.784, 0.637, 3.681], [10.183, 2.27, 0.671], [14.471, 2.492, 7.406], [9.418, 6.627, 7.786], [9.4, 3.178, 9.697], [14.149, 13.278, 6.506], [13.789, 8.481, 2.189], [13.324, 0.468, 0.145], [13.837, 6.747, 13.726], [12.775, 5.622, 10.116], [8.13, 14.171, 5.892], [5.856, 11.472, 10.935], [5.552, 3.472, 9.236], [4.778, 1.212, 6.254], [7.784, 6.387, 10.915], [14.405, 9.294, 7.33], [8.76, 5.958, 0.673], [3.277, 9.155, 12.687], [11.445, 7.637, 7.115], [4.449, 0.009, 0.52], [12.413, 11.511, 0.228], [6.302, 13.43, 14.391], [11.582, 7.126, 4.839], [10.874, 12.22, 5.447], [4.743, 5.363, 4.415], [7.623, 3.983, 6.149], [6.906, 10.132, 1.881], [0.165, 9.82, 13.405], [2.423, 10.657, 1.801], [3.007, 3.156, 11.775], [4.728, 7.673, 9.531], [1.307, 5.936, 13.401], [10.328, 8.652, 3.572], [13.179, 11.27, 10.494], [2.259, 10.76, 9.279], [11.704, 0.297, 8.5], [9.941, 3.193, 11.983], [6.129, 5.749, 6.372], [13.694, 3.782, 4.579], [6.146, 0.663, 11.243], [13.872, 10.171, 3.821], [10.812, 11.953, 1.852], [2.97, 13.079, 12.384], [0.263, 13.631, 3.158], [6.032, 10.35, 6.234]], "Te": [[3.807, 3.708, 1.62], [11.854, 11.644, 8.02], [9.566, 6.868, 12.604], [1.42, 4.515, 4.757], [7.48, 12.401, 2.867], [14.69, 9.291, 10.004], [11.808, 9.477, 13.465], [5.501, 7.872, 11.976], [5.694, 4.77, 13.261], [1.233, 3.408, 9.805], [1.901, 12.649, 6.418], [7.003, 8.301, 3.638], [1.89, 1.813, 1.882], [1.24, 12.77, 1.007], [2.505, 6.876, 0.777], [11.697, 2.92, 8.486], [9.383, 12.024, 9.336], [0.349, 1.889, 13.633], [2.868, 0.185, 8.562], [9.072, 9.856, 12.978], [8.208, 8.539, 8.966], [4.23, 7.778, 3.81], [2.192, 0.057, 4.41], [10.48, 13.56, 11.375]]}}, "structure_relaxed_by_dft": {"cubic_cell_side_angstrom": 14.636, "positions_angstrom": {"Ge": [[12.282, 2.052, 1.812], [5.285, 13.345, 12.157], [8.913, 2.762, 2.703], [13.958, 0.35, 8.208], [1.067, 9.054, 0.762], [3.499, 10.944, 11.156], [11.542, 10.714, 3.672], [5.683, 13.714, 5.726], [12.104, 3.991, 11.879], [4.157, 1.702, 10.1], [6.426, 2.208, 7.415], [5.695, 1.915, 1.14]], "Se": [[6.357, 6.394, 0.165], [7.144, 2.737, 14.088], [1.824, 8.394, 6.433], [1.129, 7.019, 4.635], [7.8, 0.361, 8.063], [4.952, 12.185, 7.411], [10.371, 2.399, 4.594], [8.174, 10.298, 6.891], [2.531, 6.846, 9.866], [13.238, 4.18, 2.387], [0.737, 14.162, 9.956], [5.095, 13.042, 3.529], [9.199, 12.685, 13.124], [12.379, 4.841, 14.088], [13.557, 2.116, 11.438], [2.199, 5.219, 8.205], [8.21, 5.013, 3.014], [7.106, 1.221, 2.938], [12.172, 7.885, 10.526], [11.79, 0.731, 3.729], [10.176, 2.376, 0.742], [14.633, 2.565, 7.605], [9.329, 6.638, 7.544], [9.29, 3.331, 9.664], [13.991, 13.423, 6.364], [13.845, 8.391, 2.154], [13.208, 0.589, 0.145], [13.929, 6.554, 13.498], [12.473, 5.553, 10.04], [8.024, 14.067, 5.91], [5.859, 11.377, 10.934], [5.36, 3.517, 9.065], [4.668, 1.236, 6.08], [7.845, 6.317, 10.925], [14.383, 9.154, 7.336], [8.54, 5.924, 0.84], [3.168, 9.017, 12.506], [11.446, 7.587, 6.991], [4.351, 0.038, 0.484], [12.548, 11.52, 0.213], [6.227, 13.384, 14.341], [11.586, 7.091, 4.715], [10.866, 12.211, 5.337], [4.677, 5.23, 4.605], [7.663, 3.844, 6.14], [6.927, 9.841, 2.082], [0.337, 9.83, 13.263], [2.502, 10.663, 1.806], [2.831, 3.036, 11.624], [4.772, 7.504, 9.395], [1.499, 5.842, 13.383], [10.317, 8.643, 3.478], [13.096, 11.146, 10.382], [2.265, 10.702, 9.174], [11.572, 0.413, 8.336], [9.887, 3.042, 11.922], [6.203, 5.633, 6.455], [13.553, 3.913, 4.728], [6.028, 0.755, 11.21], [13.864, 10.201, 3.679], [10.846, 12.003, 1.754], [2.934, 12.997, 12.305], [0.246, 13.652, 2.998], [5.899, 10.347, 6.238]], "Te": [[3.866, 3.717, 1.708], [11.73, 11.544, 7.928], [9.515, 6.959, 12.598], [1.404, 4.467, 4.873], [7.453, 12.167, 2.897], [0.026, 9.16, 9.959], [11.972, 9.446, 13.472], [5.469, 7.751, 11.867], [5.699, 4.535, 13.055], [0.899, 3.773, 9.981], [1.754, 12.585, 6.296], [7.052, 8.164, 4.013], [1.884, 1.857, 1.831], [1.438, 12.787, 0.936], [2.512, 6.833, 0.9], [11.535, 3.043, 8.464], [9.314, 12.024, 9.257], [0.504, 1.796, 13.664], [2.787, 0.091, 8.495], [9.294, 9.912, 12.78], [8.193, 8.514, 8.819], [4.287, 7.696, 4.061], [2.169, 0.032, 4.362], [10.649, 13.504, 11.258]]}}, "run_times": ["melt and quench on a learned NEP in LAMMPS, and an anneal on PET-MAD-S 1.6, 6 runs (100 atoms): 1,161 to 1,332 s each on 4 vCPUs (AMD EPYC).", "r²SCAN+rVV10 relaxation in VASP, 6 runs (100 atoms): 588 to 2,701 s each on 16 vCPUs (AMD EPYC, Intel Xeon).", "r²SCAN response to a field in VASP, 3 runs (100 atoms): 1,121 to 2,025 s each on 16 vCPUs (AMD EPYC, Intel Xeon).", "r²SCAN+rVV10 force constants in VASP, 3 runs (100 atoms): 670 to 948 s each on 16 vCPUs (AMD EPYC, Intel Xeon).", "r²SCAN+rVV10 elastic constants in VASP, 6 runs (100 atoms): 980 to 1,938 s each on 16 vCPUs (AMD EPYC).", "HSE06 levels in VASP, 4 runs (100 atoms): 213 to 314 s each on 16 vCPUs (AMD EPYC, Intel Xeon).", "r²SCAN optical spectrum in VASP, 4 runs (100 atoms): 364 to 820 s each on 16 vCPUs (AMD EPYC, Intel Xeon).", "r²SCAN response to a field in VASP, with no result: 178 s on 16 vCPUs (AMD EPYC)."]}